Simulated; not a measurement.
{"formula": "Nb3Mn2Al3", "space_group": "Immm", "property": "orbital make-up of the electronic states", "method": {"name": "r²SCAN, with Löwdin's projections of the states", "program": "our DFT code", "known_error": "In our tests on 61 crystals, our DFT code and VASP agreed within 0.05 eV on a centre and 1 point on a share nine times in ten, but another choice of orbitals often changes a share by 10 to 60% of itself, and typically moves a centre by 0.1 eV, or by 0.3 for an early metal's d and 0.7 for a metal's p."}, "notes": ["Our DFT code projects the states on free atoms' orbitals, made orthogonal by Löwdin's method, and our own script averages over energy, so counts and shares are approximate.", "A shell's centre is the mean energy of the middle 80% of its filled states, over all its element's atoms, and its marks are the means around their 10% and 90% points. Its count includes its share of the bonds, so a formally empty shell has one too.", "Energies are from the Fermi level, and states are counted down to −12 eV, or −17 for Nb 4d and Al 3p. A shell may have gaps between its marks, so its centre is a mean and needn't be a level. Weight in a distant band can pull a mark far out, and the centre too.", "Densities of states are of both spins, and are converged to about 5%, except beside narrow peaks and in dips. Those at the Fermi level are averaged over about 0.1 eV, so beside a steep edge they take in its tail.", "The rest of the states lies in shells that aren't named, such as most elements' outer s, or in no orbital, as between the atoms. Most metals' empty p shells aren't projected on, so their neighbours' counts and shares take in part of that weight.", "The remaining notes are on the crystal's structure and ground state.", "r²SCAN can give a metal moments that are too large, or that the real one lacks, and can choose the wrong order."], "structure": {"cell": {"a": 4.107, "b": 4.068, "c": 15.234}, "sites": [["Nb", "2a", 0, 0, 0], ["Nb", "4j", 0.5, 0, 0.3704], ["Mn", "4i", 0, 0, 0.249], ["Al", "2c", 0.5, 0.5, 0], ["Al", "4j", 0.5, 0, 0.1364]], "relaxed_in": "r²SCAN", "starting_structure": "a calculated one from the Alexandria database"}, "values": {"filled_shells": {"Nb 4d": {"electrons_per_atom": 4.4, "centre_eV": -2.23, "lower_mark_eV": -4.9, "upper_mark_eV": -0.6}, "Mn 3d": {"electrons_per_atom": 5.7, "centre_eV": -2.48, "lower_mark_eV": -4.0, "upper_mark_eV": -0.8}, "Al 3p": {"electrons_per_atom": 2.3, "centre_eV": -3.19, "lower_mark_eV": -6.3, "upper_mark_eV": -0.9}}, "states_at_the_fermi_level_per_eV_per_atom": 0.51, "mean_states_per_eV_per_atom_in_ranges_from_the_fermi_level": {"−1.5 to 0 eV": 0.75, "−0.3 to 0 eV": 0.48, "0 to 0.3 eV": 0.54, "0 to 1.5 eV": 0.64}, "shares_at_the_fermi_level_percent": {"Nb 4d": 51, "Mn 3d": 27, "Al 3p": 13, "the rest": 9}, "states_at_the_fermi_level_per_eV_per_atom_of_its_element": {"Nb 4d": 0.7, "Mn 3d": 0.55, "Al 3p": 0.18}}, "ground_state": {"method": "r²SCAN", "program": "our DFT code", "energy_above_hull_meV_per_atom": 66, "magnetic_order": "antiferromagnetic"}, "notes_on_the_results": {"notes": ["Within 1.5 eV of the Fermi level the density of states, per eV and atom and averaged over about 0.1 eV, is highest (1.01) at −1.10 eV. Within 1.5 eV of the Fermi level it is lowest (0.47) at −0.15 eV."]}, "run_times": {"this_property": ["Our DFT code, r²SCAN single point with density of states (16 atoms, 243 k-points, 1,280-point k-mesh for the density of states, spin-polarised): 53 s on 16 vCPUs (AMD EPYC)."]}}